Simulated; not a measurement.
{"formula": "Mn3Co4Ga", "space_group": "I4/mmm", "property": "phonon spectrum", "method": {"name": "harmonic phonons by finite displacements in r²SCAN", "program": "The DFT code for the forces and phonopy 4.13 for the interpolation, with our own scripts for the force constants and sums", "known_error": "In our tests on crystals that r²SCAN makes magnetic metals, the highest optical frequency at Γ, without any longitudinal shift, was typically 4% from the measured one and at worst 19% (12 crystals), but it gave a stable ferromagnet (hcp Co) a large imaginary mode in two programs."}, "notes": ["The force constants are from frozen waves at 10 distinct wavevectors, on a superlattice that is at least 11 Å across.", "The electrons are smeared by 0.15 eV, which weakens any anomaly that comes from the Fermi surface.", "The sums over the modes are given whether or not the crystal survives to each temperature, and leave out anharmonicity, thermal expansion, the electrons' part and the spins' part.", "The k-points can move a metal's low modes far: in our tests a denser mesh raised one by half in one metal, and made a large imaginary one real in another.", "An instability that the Fermi surface causes between the calculated wavevectors could be missed, as could a weak one to a uniform strain.", "The Debye temperature is that of a Debye spectrum with the same mean frequency, and can lie far from the usual one, which rests on the sound waves.", "The dispersion's lines are in the reciprocal axes of the conventional cell, and run from Γ up to the wave that doubles the primitive cell. A point with * is interpolated, which is least sure for the lowest branches, and can make a real mode imaginary.", "Wavevectors q are in the reciprocal axes of the conventional cell.", "The remaining notes are on the crystal's structure and ground state.", "r²SCAN puts the magnetic metals Cr, Fe and Co too low in energy beside many of their compounds, so one that has been made can seem unstable, most of all where that element is among its competing phases.", "r²SCAN can give a metal moments that are too large, or that the real one lacks, and can choose the wrong order.", "r²SCAN's large moments on Mn made several metals' volumes over 5% too large in our tests."], "structure": {"cell": {"a": 4.003, "c": 11.417}, "sites": [["Mn", "2a", 0, 0, 0], ["Mn", "4e", 0, 0, 0.2513], ["Co", "8g", 0, 0.5, 0.1286], ["Ga", "2b", 0, 0, 0.5]], "relaxed_in": "r²SCAN", "starting_structure": "a calculated one from the Alexandria database"}, "values": {"has_imaginary_modes": false, "highest_frequency_cm-1": 328, "optical_frequencies_at_gamma_cm-1": [178, 178, 206, 206, 207, 210, 210, 212, 212, 223, 235, 242, 256, 268, 271, 271, 285, 285, 307, 311, 311], "frequencies_at_zone_boundary_cm-1": {"q = (0, 0, 1)": [118, 118, 119, 119, 149, 159, 162, 162, 197, 237, 241, 241, 246, 246, 251, 253, 254, 254, 266, 269, 269, 307, 317, 317], "q = (1/2, 0, 1/2)": [128, 129, 153, 153, 161, 175, 197, 197, 202, 202, 212, 229, 238, 248, 254, 256, 256, 262, 286, 290, 293, 293, 294, 298], "q = (1/2, 1/2, 0)": [151, 159, 169, 173, 178, 192, 198, 211, 211, 212, 212, 213, 222, 223, 224, 225, 238, 274, 281, 286, 287, 308, 326, 328]}, "dispersion_cm-1": {"(ζ, 0, 0)": {"ζ = 0": [0, 0, 0, 178, 178, 206, 206, 207, 210, 210, 212, 212, 223, 235, 242, 256, 268, 271, 271, 285, 285, 307, 311, 311], "ζ = 1/4*": [61, 85, 129, 173, 174, 187, 191, 197, 205, 213, 217, 217, 225, 245, 252, 254, 267, 271, 275, 283, 286, 300, 304, 306], "ζ = 1/2": [115, 152, 153, 155, 165, 168, 171, 194, 208, 213, 223, 229, 232, 244, 250, 258, 262, 263, 279, 291, 292, 295, 295, 298], "ζ = 3/4*": [103, 120, 131, 133, 151, 188, 190, 195, 196, 214, 217, 235, 241, 243, 245, 249, 254, 274, 275, 282, 286, 297, 304, 313], "ζ = 1": [118, 118, 119, 119, 149, 159, 162, 162, 197, 237, 241, 241, 246, 246, 251, 253, 254, 254, 266, 269, 269, 307, 317, 317]}, "(ζ, ζ, 0)": {"ζ = 0": [0, 0, 0, 178, 178, 206, 206, 207, 210, 210, 212, 212, 223, 235, 242, 256, 268, 271, 271, 285, 285, 307, 311, 311], "ζ = 1/8*": [61, 62, 85, 173, 178, 186, 195, 208, 209, 211, 212, 226, 231, 239, 243, 252, 267, 271, 274, 281, 288, 303, 303, 313], "ζ = 1/4": [119, 121, 150, 165, 169, 177, 184, 195, 208, 208, 223, 225, 228, 238, 242, 260, 261, 263, 277, 279, 286, 300, 306, 318], "ζ = 3/8*": [156, 160, 164, 172, 172, 178, 180, 198, 206, 208, 211, 222, 229, 231, 235, 243, 245, 275, 277, 280, 284, 305, 322, 324], "ζ = 1/2": [151, 159, 169, 173, 178, 192, 198, 211, 211, 212, 212, 213, 222, 223, 224, 225, 238, 274, 281, 286, 287, 308, 326, 328]}, "(0, 0, ζ)": {"ζ = 0": [0, 0, 0, 178, 178, 206, 206, 207, 210, 210, 212, 212, 223, 235, 242, 256, 268, 271, 271, 285, 285, 307, 311, 311], "ζ = 1/4*": [31, 31, 42, 174, 174, 192, 192, 204, 212, 212, 219, 225, 225, 235, 244, 256, 268, 271, 271, 282, 282, 307, 312, 312], "ζ = 1/2": [62, 62, 82, 164, 164, 173, 173, 198, 208, 222, 222, 236, 236, 236, 247, 255, 268, 268, 268, 275, 275, 307, 314, 314], "ζ = 3/4*": [91, 91, 120, 144, 144, 164, 164, 182, 199, 233, 233, 237, 243, 243, 250, 254, 260, 260, 267, 271, 271, 307, 316, 316], "ζ = 1": [118, 118, 119, 119, 149, 159, 162, 162, 197, 237, 241, 241, 246, 246, 251, 253, 254, 254, 266, 269, 269, 307, 317, 317]}}, "density_of_states": {"bin_width_cm-1": 20, "percent_of_modes": [0, 0, 0, 1, 1, 2, 3, 6, 10, 9, 13, 12, 12, 11, 11, 8, 1]}, "mean_frequency_cm-1": 225, "mean_frequency_by_element_cm-1": {"Mn": 241, "Co": 221, "Ga": 191}, "debye_temperature_of_the_mean_frequency_K": 431, "widest_gap_cm-1": 0, "zero_point_energy_meV_per_atom": 41.8, "vibrational_free_energy_meV_per_atom": {"50 K": 42, "100 K": 40, "200 K": 29, "298 K": 7, "600 K": -100, "1000 K": -301}, "vibrational_entropy_J_per_K_mol_atoms": {"50 K": 0.8, "100 K": 5.4, "200 K": 16.6, "298 K": 25.2, "600 K": 41.7, "1000 K": 54.2}, "isochoric_heat_capacity_J_per_K_mol_atoms": {"50 K": 2.7, "100 K": 11.5, "200 K": 20.0, "298 K": 22.5, "600 K": 24.3, "1000 K": 24.7}, "isochoric_specific_heat_at_298_K_J_per_g_K": 0.383, "mean_on_site_force_constant_N_per_m": {"Mn": 199, "Co": 179, "Ga": 162}, "rms_displacement_along_one_axis_at_298_K_Å": {"Mn": 0.059, "Co": 0.061, "Ga": 0.064}, "rms_displacement_along_one_axis_at_0_K_Å": {"Mn": 0.037, "Co": 0.038, "Ga": 0.037}, "rms_displacement_by_axis_at_298_K_Å": {"Mn": {"c": 0.06, "perpendicular to c": 0.059}, "Co": {"c": 0.061, "perpendicular to c": 0.061}, "Ga": {"c": 0.063, "perpendicular to c": 0.064}}}, "ground_state": {"method": "r²SCAN", "program": "dft", "energy_above_hull_meV_per_atom": 46, "magnetic_order": "ferromagnetic"}, "notes_on_the_results": {"notes": ["The zone's boundary is listed only where a wave doubles the cell. The softest mode there has 46% of its kinetic energy on Co, 35% on Ga and 19% on Mn, and moves the atoms mostly perpendicular to c. Ga moves furthest.", "The spectrum has no gap wider than 6 cm⁻¹.", "The forces are those of its calculated ferromagnetic order at 0 K."]}, "run_times": {"this_property": ["r²SCAN single point (8 atoms, 1,152 k-points, spin-polarised): 59 s on 4 vCPUs (Intel Xeon).", "r²SCAN single point, 49 runs (spin-polarised): from 38 s (8 atoms, 1,152 k-points) to 22 min (32 atoms, 288 k-points) on 16 vCPUs, summing to 6.0 h.", "phonopy, phonon spectrum and thermal properties from given force constants (8 atoms): 2 s on 4 vCPUs (AMD EPYC).", "phonopy, phonon density of states from given force constants (8 atoms): 2 s on 4 vCPUs (AMD EPYC).", "phonopy, phonon dispersion from given force constants (8 atoms): 2 s on 4 vCPUs (AMD EPYC).", "Together these used 96 vCPU-hours."]}}